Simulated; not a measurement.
{"formula": "MgMnSnO4", "space_group": "Imma", "property": "lattice thermal conductivity", "of": {"temperature_K": 300}, "method": {"name": "the phonons' Boltzmann equation with three-phonon, four-phonon and isotope scattering but none by spins, and wave-like tunnelling between branches, on forces from r²SCAN+U", "program": "The DFT code, phono3py 4.13 and FourPhonon 1.3, with our own scripts for the force constants", "known_error": "In our test of r²SCAN near 300 K on 44 crystals that are bonded in three dimensions, it lay typically 13% above single crystals' measured values and 50% above polycrystals', and one in ten was off by a factor of 2. None of those was a metal or a magnet, or held hydrogen."}, "notes": ["The conductivity is a mean over directions, for the perfect lattice as it is at 0 K, whether or not that survives to this temperature.", "The force constants were fitted to the forces in 50 randomly displaced supercells, with Born charges found by perturbation theory with PBEsol+U, on the crystal as relaxed in that, with a U of 3.9 eV on Mn.", "The forces are those of the antiferromagnetic state that was calculated, at 0 K. Heat that the spins carry is left out, and so is their scattering of phonons. That scattering would lower the lattice's part, above all where the spins are disordered. In our test at 300 K, MnF₂, MnO and MnTe, and NiO and Fe₂O₃ with a U, came out at 0.7 to 1.4 times their measured conductivities, but Cr₂O₃ at 3.4 times.", "The strongest bonds set the cubic forces' share, which says little of a loosely held atom.", "The carriers' medians are weighted by the heat that each mode carries, and that of the free path needn't be the product of the other two. These medians follow whichever modes still carry the heat, so more scattering can raise them.", "Branches are counted from the lowest at each wavevector.", "The phonons' mesh has 630 wavevectors, and a listed mode's share of the heat is that of all its equivalent wavevectors together. The modes nearest Γ also stand for the longer waves that the mesh misses, so their shares, and those of the lowest frequencies, depend on the mesh.", "Tunnelling between branches is in the conductivity, and is left out of the shares of the heat and of the medians.", "The crystal is taken as perfectly ordered, and any mixing of its elements on one kind of site, as in a solid solution, would usually lower the conductivity, and greatly if their masses differ widely.", "An element's sites are numbered in the order in which the structure lists them.", "The heat capacity and the diffusivity too are the vibrations' alone.", "Wavevectors q are in the reciprocal axes of the conventional cell.", "The values leave out spin–orbit coupling.", "The remaining notes are on the crystal's structure and ground state.", "In our tests on oxides of divalent Mn or Ni, the gap in r²SCAN with a U was mostly too narrow, by up to 1.8 eV.", "r²SCAN+U can choose the wrong magnetic order, or give one to a crystal that really has none."], "structure": {"cell": {"a": 6.102, "b": 6.289, "c": 8.867}, "sites": [["Mg", "4e", 0, 0.25, 0.6399], ["Mn", "4c", 0.25, 0.25, 0.25], ["Sn", "4a", 0, 0, 0], ["O", "8h", 0, 0.0076, 0.2293], ["O", "8i", 0.2318, 0.25, 0.9987]], "relaxed_in": "r²SCAN+U (U = 1.7 eV on Mn)", "starting_structure": "a calculated one from the Alexandria database"}, "values": {"conductivity_W_per_m_K": 18, "conductivity_by_axis_W_per_m_K": {"a": 16, "b": 20, "c": 16}, "isotopically_pure_conductivity_W_per_m_K": 18, "conductivity_in_100_nm_grains_W_per_m_K": 7.8, "conductivity_by_axis_within_one_100_nm_grain_W_per_m_K": {"a": 7.2, "b": 9.2, "c": 6.8}, "frequency_below_which_heat_is_carried_in_100_nm_grains_cm-1": {"50%": 89, "90%": 253}, "percent_of_heat_by_the_lowest_three_branches_in_100_nm_grains": 67, "lattice_thermal_diffusivity_mm2_per_s": 6.7, "isochoric_heat_capacity_MJ_per_m3_K": 2.65, "heat_carriers": {"median_free_path_nm": 140, "median_speed_km_per_s": 3.7, "median_lifetime_ps": 37, "percent_of_heat_capacity_that_carries_half_the_heat": 0.49}, "frequency_below_which_heat_is_carried_cm-1": {"50%": 62, "90%": 137}, "percent_of_heat_by_frequency_cm-1": {"0 to 25": 5, "25 to 50": 29, "50 to 75": 28, "75 to 100": 18, "100 to 125": 8, "125 to 150": 3, "150 to 175": 2, "175 to 200": 1, "200 to 225": 1, "over 225": 5}, "percent_of_heat_by_branch": {"1": 26, "2": 35, "3": 23, "4": 3, "5": 2, "6": 3, "7 to 42": 8}, "modes_that_carry_the_most_heat": [{"branch": 3, "at": "q = (0, 1/7, 0)", "equivalent_wavevectors": 2, "frequency_cm-1": 55, "speed_km_per_s": 7.2, "lifetime_ps": 80, "percent_of_heat": 3.7}, {"branch": 2, "at": "q = (1/9, 1/7, 1/5)", "equivalent_wavevectors": 8, "frequency_cm-1": 48, "speed_km_per_s": 3.8, "lifetime_ps": 87, "percent_of_heat": 3.3}, {"branch": 2, "at": "q = (1/9, 0, 0)", "equivalent_wavevectors": 2, "frequency_cm-1": 23, "speed_km_per_s": 3.7, "lifetime_ps": 350, "percent_of_heat": 3.1}, {"branch": 3, "at": "q = (1/9, 0, 0)", "equivalent_wavevectors": 2, "frequency_cm-1": 38, "speed_km_per_s": 6.2, "lifetime_ps": 120, "percent_of_heat": 3.0}, {"branch": 3, "at": "q = (1/9, 1/7, 0)", "equivalent_wavevectors": 4, "frequency_cm-1": 63, "speed_km_per_s": 6.6, "lifetime_ps": 49, "percent_of_heat": 3.0}, {"branch": 1, "at": "q = (1/9, 1/7, 0)", "equivalent_wavevectors": 4, "frequency_cm-1": 37, "speed_km_per_s": 3.9, "lifetime_ps": 120, "percent_of_heat": 2.6}, {"branch": 1, "at": "q = (0, 0, 1/5)", "equivalent_wavevectors": 2, "frequency_cm-1": 28, "speed_km_per_s": 3.7, "lifetime_ps": 210, "percent_of_heat": 2.6}, {"branch": 3, "at": "q = (0, 1/7, 1/5)", "equivalent_wavevectors": 4, "frequency_cm-1": 76, "speed_km_per_s": 6.9, "lifetime_ps": 36, "percent_of_heat": 2.5}], "heat_capacity_weighted_anharmonic_linewidth_percent_of_frequency": 1.3, "cubic_forces_at_classical_thermal_displacements_percent_of_harmonic": 17, "four_phonon_percent_of_heat_carrying_phonons_scattering": 4, "tunnelling_percent_of_conductivity": 2}, "ground_state": {"method": "r²SCAN+U", "program": "dft", "energy_above_hull_meV_per_atom": 56, "magnetic_order": "antiferromagnetic"}, "notes_on_the_results": {"notes": ["The conductivity would be 4% higher without four-phonon scattering, and unchanged in the relaxation-time approximation.", "Our own correction for the longest sound waves, which phono3py's mesh samples poorly, gives 17% of the conductivity.", "The grains' walls are taken to scatter every phonon. The conductivity in grains includes 0.40 W/(m K) of tunnelling, which was calculated again with the walls' scattering added to the modes' widths. The values by axis within one grain include tunnelling.", "By the fitted force constants, the lowest optical mode at Γ is 94 cm⁻¹, with 77% of its kinetic energy on Mn and 17% on Sn; and the lowest mode of the waves that double the cell, at q = (1/2, 0, 1/2), is 77 cm⁻¹, with 59% of its kinetic energy on Sn, 21% on O (11% on O1) and 15% on Mn. A mode can be low because its atoms are heavy, so these shares needn't show which atom is held most loosely.", "A separate calculation of its harmonic spectrum, by frozen waves, found no imaginary mode at its own wavevectors.", "The remaining notes are on the crystal's structure and ground state.", "The crystal lies 56 meV per atom above another structure of this formula, one built by analogy with a form of MgZnSnO₄, in space group Imma too but with its atoms arranged differently."]}, "run_times": {"this_property": ["Drawing of randomly displaced supercells: 3 s on 4 vCPUs (AMD EPYC).", "r²SCAN+U single point, 54 runs (spin-polarised): from 31 s (84 atoms, 2×2×2 k-mesh) to 2.3 min (140 atoms, 12 k-points) on 16 vCPUs, summing to 54 min.", "PBEsol+U single point (28 atoms, 36 k-points, spin-polarised): 15 s on 4 vCPUs (AMD EPYC).", "PBEsol+U single point, 2 runs (28 atoms, spin-polarised): 21 s (120 k-points) and 27 s (192 k-points) on 16 vCPUs (AMD EPYC).", "PBEsol+U relaxation (28 atoms, 72 k-points, spin-polarised, 5 steps): 17 s on 16 vCPUs (AMD EPYC).", "PBEsol+U single point with band energies, 2 runs (28 atoms, 120 k-points, spin-polarised): 16 s (bands at 4 k-points) and 38 s (bands at 102 k-points) on 16 vCPUs (AMD EPYC).", "PBEsol+U DFPT permittivity and Born charges with their ground state (28 atoms, 120 k-points, further k-points of its own for the field's response, spin-polarised): 6.0 min on 16 vCPUs (AMD EPYC).", "phono3py and FourPhonon, phonon Boltzmann transport with three-phonon scattering and randomly sampled four-phonon processes, after a fit of force constants to given forces (14 atoms, 630 three-phonon q-points): 4.1 min on 16 vCPUs (AMD EPYC).", "Together these used 18 vCPU-hours."]}}